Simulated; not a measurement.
{"formula": "PbInSeI", "space_group": "R3m", "property": "orbital make-up of the electronic states", "method": {"name": "r²SCAN+rVV10, with Löwdin's projections of the states", "program": "our DFT code", "known_error": "In our tests on 61 crystals, our DFT code and VASP agreed within 0.05 eV on a centre and 1 point on a share nine times in ten, but another choice of orbitals often changes a share by 10 to 60% of itself, and typically moves a centre by 0.1 eV, or by 0.3 for an early metal's d and 0.7 for a metal's p."}, "notes": ["Our DFT code projects the states on free atoms' orbitals, made orthogonal by Löwdin's method, and our own script averages over energy, so counts and shares are approximate.", "A shell's centre is the mean energy of the middle 80% of its filled states, over all its element's atoms, and its marks are the means around their 10% and 90% points. Its count includes its share of the bonds, so a formally empty shell has one too.", "Energies are from the valence-band top, and states are counted down to −17 eV. A shell may have gaps between its marks, so its centre is a mean and needn't be a level. Weight in a distant band can pull a mark far out, and the centre too.", "The shares of the highest filled and the lowest empty state are means over any states that are degenerate with them. Those within 0.3 eV can differ, since a flatter band nearby can outweigh that state.", "The rest of the states lies in shells that aren't named, such as most elements' outer s, or in no orbital, as between the atoms.", "These states are calculated without spin–orbit coupling, which would split I 5p, In 5p, Pb 6p and Se 4p, and could mix or swap the make-up of the band edges.", "The remaining notes are on the crystal's structure and ground state.", "The ground state's two gaps alone don't show whether spin–orbit coupling has inverted the bands.", "Without spin–orbit coupling, the gap in r²SCAN+rVV10 of a compound of Pb, Bi or Po can be far wider than the real one, as it is in PbTe and Bi₂Te₃.", "With spin–orbit coupling a gap in r²SCAN+rVV10 is usually too narrow, unless the bands are inverted, so it needn't be nearer the real one than the gap without."], "structure": {"cell": {"a": 4.374, "c": 24.795}, "sites": [["Pb", "3a", 0, 0, 0], ["In", "3a", 0, 0, 0.1946], ["Se", "3a", 0, 0, 0.6011], ["I", "3a", 0, 0, 0.421]], "relaxed_in": "r²SCAN+rVV10", "starting_structure": "a calculated one from the Alexandria database"}, "values": {"filled_shells": {"Pb 6s": {"electrons_per_atom": 2.0, "centre_eV": -8.15, "lower_mark_eV": -9.8, "upper_mark_eV": -2.4}, "Pb 6p": {"electrons_per_atom": 1.6, "centre_eV": null, "lower_mark_eV": null, "upper_mark_eV": -1.7}, "In 5s": {"electrons_per_atom": 1.9, "centre_eV": -3.8, "lower_mark_eV": -5.5, "upper_mark_eV": -1.0}, "In 5p": {"electrons_per_atom": 1.0, "centre_eV": null, "lower_mark_eV": null, "upper_mark_eV": -1.6}, "Se 4p": {"electrons_per_atom": 4.6, "centre_eV": -3.07, "lower_mark_eV": -6.0, "upper_mark_eV": -1.3}, "I 5p": {"electrons_per_atom": 5.2, "centre_eV": -3.1, "lower_mark_eV": -4.7, "upper_mark_eV": -1.8}}, "shares_within_0.3_eV_of_the_valence_band_top_percent": {"Se 4p": 43, "In 5s": 23, "I 5p": 13, "Pb 6s": 9, "Pb 6p": 6, "In 5p": 3, "the rest": 2}, "shares_within_0.3_eV_of_the_conduction_band_bottom_percent": {"In 5p": 42, "Pb 6p": 31, "I 5p": 5, "Se 4p": 3, "In 5s": 2, "the rest": 17}, "shares_of_the_highest_filled_state_percent": {"Se 4p": 46, "In 5s": 25, "I 5p": 15, "Pb 6s": 10, "In 5p": 2, "the rest": 2}, "shares_of_the_lowest_empty_state_percent": {"In 5p": 43, "Pb 6p": 29, "I 5p": 5, "Se 4p": 3, "In 5s": 2, "the rest": 18}}, "ground_state": {"method": "r²SCAN+rVV10", "program": "our DFT code", "energy_above_hull_meV_per_atom": 66, "magnetic_order": "none"}, "notes_on_the_results": {"notes": ["Part of Pb 6p lies far down, among the s bands, which pull its lower mark down to −12.2 eV, and can pull its centre too, which comes out at −4.37 eV, so neither is given as a value.", "Part of In 5p lies far down, among the s bands, which pull its lower mark down to −13.4 eV, and can pull its centre too, which comes out at −4.70 eV, so neither is given as a value."]}, "run_times": {"this_property": ["Our DFT code, r²SCAN+rVV10 single point with density of states (4 atoms, 8×8×8 k-mesh, 15×15×15 k-mesh for the density of states): 22 s on 16 vCPUs (Intel Xeon)."]}}